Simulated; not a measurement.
{"formula": "BaAuBi2", "space_group": "Cmcm", "property": "plasma frequency and Fermi velocity", "method": {"name": "r²SCAN+rVV10", "program": "The DFT code and BoltzTraP2 26.3.1", "known_error": "In our tests on 28 metals, its plasma frequencies missed the measured ones by 13% in the median and were mostly too high, most of all in the magnets Fe and FeSn, at 1.7 and 2.6 times the measured."}, "notes": ["BoltzTraP2 interpolated the bands from 364 irreducible k-points. The sums over the Fermi surface are at 300 K, without spin–orbit coupling. The plasma frequency is Drude's, unscreened. All electrons are taken to have one mean free path λ, which isn't calculated. Correlations that make electrons heavier are left out."], "structure": {"cell": {"a": 4.898, "b": 19.5, "c": 5.41}, "sites": [["Ba", "4c", 0, 0.1057, 0.25], ["Au", "4c", 0, 0.3205, 0.25], ["Bi", "4c", 0, 0.4641, 0.25], ["Bi", "4c", 0, 0.7456, 0.25]], "relaxed_in": "r²SCAN+rVV10", "starting_structure": "a calculated one from the Alexandria database"}, "values": {"plasma_frequency_eV": 4.39, "rms_fermi_velocity_1e5_m_per_s": 7.93, "resistivity_times_mean_free_path_1e-16_ohm_m2": 21.7, "lowest_plasma_frequency_eV": 1.8, "highest_plasma_frequency_eV": 5.94, "resistivity_times_mean_free_path_along_best_axis_1e-16_ohm_m2": 12.8, "resistivity_times_mean_free_path_along_worst_axis_1e-16_ohm_m2": 92.3}, "ground_state": {"method": "r²SCAN+rVV10", "program": "dft", "energy_above_hull_meV_per_atom": 58, "magnetic_order": "none"}, "notes_on_the_results": {"notes": ["The plasma frequency is 5.94 eV along c, 4.38 along a and 1.80 along b, with a root mean square of 4.39. On their own k-mesh, these sums have 0.38 states per eV and atom at the Fermi level.", "The resistivity times λ is 12.8 × 10⁻¹⁶ Ω m² along c, 20.5 along a and 92.3 along b, with a harmonic mean of 21.7."]}, "run_times": {"this_property": ["r²SCAN+rVV10 single point with band energies, 5 runs (8 atoms, 160 k-points): from 10 s (bands at 56 k-points) to 18 s (bands at 320 k-points) on 16 vCPUs (AMD EPYC), summing to 69 s.", "BoltzTraP2, band interpolation and Boltzmann transport, 3 runs (8 atoms): from 5 s (5 bands, 56 irreducible k-points) to 7 s (6 bands, 364 irreducible k-points) on 4 vCPUs (AMD EPYC), summing to 19 s.", "Together these used 20 vCPU-minutes."]}}